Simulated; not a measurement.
{"formula": "Ba2Au3", "space_group": "Cmcm", "property": "surface energy and work function", "of": {"face": "(0 0 1)", "termination": "Ba2Au3, with Ba2Au3 at 2.38 Å beneath it as cut"}, "method": {"name": "r²SCAN on a slab", "program": "dft", "known_error": "In our r²SCAN tests, work functions were 0.2 eV too low on average and up to 0.7 (37 faces of 16 crystals), and five elements' mean surface energies within 21% of measurement; compounds' are untested."}, "notes": ["The surface stress is rough: in our test on one face of a metal, it went from 0.8 to 1.9 N/m with the mesh and the thickness.", "The cut breaks 18.5 Ba–Au (3.30 to 3.53 Å) and 4.6 Au–Au (2.78 to 2.97 Å) bonds per nm², for the two new faces together.", "The slab is bare and stoichiometric. A learned potential (PET-OMat) chose its cut and starting positions, from which r²SCAN relaxed it. A reconstruction may have been missed, and no other thickness was tried.", "The values leave out spin–orbit coupling."], "structure": {"cell": {"a": 4.338, "b": 29.877, "c": 4.765}, "sites": [["Ba", "4c", 0, 0.0692, 0.25], ["Ba", "4c", 0, 0.7989, 0.25], ["Au", "4c", 0, 0.3828, 0.25], ["Au", "4c", 0, 0.476, 0.25], ["Au", "4c", 0, 0.6768, 0.25]], "relaxed_in": "r²SCAN", "starting_structure": "a calculated one from the Alexandria database", "slab": {"atoms": 30, "thickness_A": 14.3, "surface_cell": {"a": 4.34, "b": 15.1, "gamma": 98.3}}}, "values": {"surface_energy_J_per_m2": 0.62, "work_function_eV": 2.69, "tensile_surface_stress_averaged_over_directions_N_per_m": 0.5, "outer_atoms_move_out_from_slab_middle_A": {"Ba": {"least": -0.29, "greatest": 0.09}, "Au": {"least": -0.13, "greatest": -0.03}}}, "ground_state": {"method": "r²SCAN", "program": "dft", "energy_above_hull_meV_per_atom": 5, "magnetic_order": "none"}, "run_times": {"this_property": ["The learned potential PET-OMat, first guess at the structure, which DFT may not use (10 atoms): 9 s on 4 vCPUs (AMD EPYC).", "The learned potential PET-OMat, screening and relaxations of candidate slabs, 3 runs (at most 112 atoms): from 49 s (1 face) to 4.4 min (14 faces) on 16 vCPUs (AMD EPYC), summing to 6.3 min.", "r²SCAN relaxation in a fixed cell, 4 runs (cell with vacuum): from 10 s (10 atoms, 72 k-points, 3 steps) to 90 s (30 atoms, 27 k-points, 6 steps) on 16 vCPUs (AMD EPYC), summing to 4.1 min.", "r²SCAN single point (10 atoms, 156 k-points, cell with vacuum): 32 s on 4 vCPUs (Intel Xeon).", "r²SCAN single point, 6 runs: from 26 s (10 atoms, 728 k-points) to 55 s (30 atoms, 52 k-points, cell with vacuum) on 16 vCPUs, summing to 4.1 min.", "Together these used 3.9 vCPU-hours.", "These runs were for 4 cuts of its faces together."]}}